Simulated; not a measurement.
{"material": "amorphous SiO₂/largely crystalline HfO₂ with an oxide layer of 50% Ga and 50% Tc", "family": "dipole layers between amorphous silica and largely crystalline hafnia", "design": {"dopant": "Ga", "codopant": "Tc", "share": 50}, "added_cations_1e14_per_cm2": {"Ga": 3.63, "Tc": 3.63}, "method": "Learned potentials made this structure. NEP89 quenched the two films, and PET-MAD relaxed them, and then, with every mass set to 25 u, melted the middle of the stack at 5000 K, held it at 3200 K for 4.5 ps, cooled it to 1400 K in 9 ps and then to 100 K, and relaxed it. r²SCAN at 500 eV (PAW, Γ point, dipole correction) then relaxed it for up to 12 steps, towards 0.12 eV/Å. Atoms tagged 0 stayed where the potentials put them, and those tagged 2 moved as one body. The undoped stacks' and crystalline oxides' values were calculated beforehand in the DFT code, with the same PAW files. A threshold shift is the vacuum step of a blank, which is the same stack with a layer of HfO₂, less this stack's. In trials with Tc alone, no chain of bonds joined the silica to the hafnia in 8 of 11 cells. The shift of such a cell is that of two separate faces with the oxide between them, and not of a bonded gate stack.", "check_against_measurements": "This method missed its check: for six elements, differences between mean shifts were 0.32 V off, where 0.25 was allowed and predicting no change gives 0.44. That supports a large change's direction, and not its size. The other quantities are unchecked. No measured shift was compared for Ga. No measured shift was compared for Tc.", "limits": "There is no silicon channel, gate metal or fixed charge, and the layer was put at the interface by hand. The potentials have no explicit long-range electrostatics. PET-MAD's energies favour large dipoles more than r²SCAN's do, so it probably exaggerates differences between layers. The slab's free faces can set its gap. The melt's height is fixed by an assumed volume for each oxide, which the added thickness mostly repeats.", "note": "This is one small glass. Its step scatters from glass to glass by 0.6 to 1.2 V, depending on the layer, so only the mean of many is a prediction. A state's shares are as the DFT code divides it among the atoms, and another division would give other shares.", "zero_of_the_shifts": "The blank only adds HfO₂ to HfO₂, which should shift nothing, yet its vacuum step lies 0.26 ± 0.05 V from that of the stack with no layer, for an unknown cause. So the zero of these shifts is unsure by about that much, and those from the blank were mostly more negative than the measured ones. This layer's mean shift is negative from the blank and positive from the stack with no layer, so the calculation doesn't show which way it moves a threshold.", "threshold_shift_of_all_cells_V": {"mean": -0.066, "standard_error": 0.079, "cells": 108, "mean_from_the_stack_with_no_layer": 0.228}, "r2SCAN": {"vacuum_step_hafnia_less_silica_eV": 0.37, "slab_gap_eV": 0.321, "highest_filled_state_shares": {"O": 0.95, "Si": 0.0, "Hf": 0.04, "Tc": 0.0, "Ga": 0.0}, "lowest_empty_state_shares": {"O": 0.48, "Si": 0.01, "Hf": 0.02, "Tc": 0.5, "Ga": 0.0}, "threshold_shift_V": -1.94, "largest_force_left_eV_per_angstrom": 0.119, "dopants": {"Ga": {"effective_coordination_number": 4.02, "oxygen_bond_angstrom": 1.85, "share_of_its_oxygens_on_Si": 0.08, "share_of_its_oxygens_on_Hf": 0.69}, "Tc": {"effective_coordination_number": 3.97, "oxygen_bond_angstrom": 1.727, "share_of_its_oxygens_on_Si": 0.06, "share_of_its_oxygens_on_Hf": 0.38}}, "Si_O_Si_bridges": 47, "oxygens_on_one_Si": 2, "O_O_bonds": 0}, "structure_from_the_learned_potentials": {"cell_angstrom": [10.5, 10.5, 30.0], "elements": "O Si Si O O Si Si O O Si O O O O O O Si Si O O O O O Si O O O O O Si O O Si Si Si O O O O O Si O Si O O Si O Si O O O O O O Si Si Si O Si O Si O O O O O Si Si Si O O O O O O O Hf O O Hf Hf O Hf O Hf O O Hf O O O Hf O O Hf O Hf O O Hf O O O O Hf O O O Hf Hf O O O Hf O Hf O Hf O O O Hf O Hf O Hf O O O Hf O O Hf O O Hf O Hf O O O Hf O O O Tc O O O O O O Ga O Ga Ga Tc O O O O O O O O O O O Tc O Ga Tc", "tags": "0111011010010010000011001111000001011000110100110100011000110100110110001221211212112121121222211112112222122112222121112112211212111221221121221111111111111111111111111111", "positions_angstrom": [[3.617, 1.126, 7.188], [0.272, 1.071, 11.326], [7.977, 0.675, 11.667], [7.992, 0.724, 10.044], [2.63, 7.328, 5.361], [6.934, 5.598, 11.383], [3.05, 1.438, 11.27], [6.095, 4.151, 5.598], [4.503, 6.796, 13.999], [1.507, 3.139, 5.984], [9.418, 0.23, 5.815], [2.093, 8.435, 9.782], [2.141, 4.634, 5.745], [0.182, 6.115, 5.807], [6.088, 2.856, 9.959], [10.441, 2.784, 5.651], [6.279, 2.517, 5.788], [1.749, 6.162, 6.137], [7.219, 9.412, 6.666], [8.988, 1.961, 7.738], [3.137, 10.312, 11.526], [9.414, 1.255, 12.2], [2.459, 2.173, 5.087], [8.832, 9.543, 6.767], [6.323, 4.271, 12.106], [4.77, 8.207, 11.081], [7.106, 6.998, 12.356], [0.847, 5.781, 13.324], [9.32, 8.074, 6.371], [2.61, 7.685, 8.457], [4.846, 8.746, 6.128], [6.202, 2.205, 7.387], [6.778, 5.261, 6.588], [8.307, 8.123, 11.972], [9.443, 6.507, 6.743], [10.458, 1.451, 9.781], [6.784, 1.625, 12.18], [1.699, 2.822, 7.579], [9.465, 6.393, 8.374], [7.808, 2.2, 5.336], [0.53, 6.994, 12.301], [5.915, 6.065, 10.239], [3.26, 8.761, 5.904], [8.613, 7.878, 10.394], [5.09, 1.649, 5.072], [9.194, 1.832, 6.113], [2.955, 1.605, 9.669], [1.996, 9.182, 11.204], [9.324, 9.931, 8.266], [8.387, 5.324, 10.688], [3.969, 6.852, 8.77], [2.619, 8.9, 7.382], [6.53, 4.688, 8.088], [0.585, 9.977, 11.308], [5.845, 2.791, 11.551], [3.077, 2.262, 8.215], [6.088, 8.315, 7.034], [6.265, 6.781, 6.544], [9.335, 6.467, 9.971], [1.578, 1.888, 11.842], [3.602, 1.123, 5.557], [4.294, 2.325, 11.841], [8.343, 5.433, 6.244], [1.749, 6.509, 7.744], [7.77, 9.629, 12.208], [9.656, 7.749, 12.8], [5.746, 3.326, 8.465], [9.182, 0.901, 8.943], [5.172, 7.404, 9.729], [5.972, 8.356, 8.667], [3.092, 10.142, 5.054], [4.138, 3.494, 8.315], [6.43, 0.677, 18.871], [0.199, 7.898, 22.922], [0.248, 9.65, 24.877], [0.546, 9.886, 19.188], [1.613, 9.648, 23.402], [6.881, 9.745, 21.274], [8.593, 2.195, 19.684], [6.862, 2.641, 23.421], [1.704, 4.442, 20.478], [5.451, 0.896, 22.932], [7.126, 7.924, 20.398], [5.254, 8.113, 16.889], [9.454, 4.392, 24.513], [1.245, 1.932, 18.665], [8.306, 9.646, 24.942], [10.197, 5.276, 18.066], [3.367, 6.148, 16.77], [7.974, 4.391, 23.134], [7.466, 2.784, 17.205], [6.862, 6.142, 23.42], [3.049, 9.646, 24.937], [8.308, 6.145, 24.942], [1.613, 2.647, 23.4], [2.772, 7.966, 19.309], [0.47, 8.058, 20.449], [1.707, 2.529, 21.251], [0.321, 7.284, 18.416], [6.865, 9.643, 23.416], [1.628, 9.489, 21.309], [3.267, 2.919, 16.84], [5.492, 2.641, 24.893], [5.447, 4.391, 22.934], [1.612, 6.148, 23.402], [2.728, 7.898, 23.118], [1.505, 6.388, 21.202], [7.977, 7.893, 23.129], [9.452, 7.894, 24.512], [0.358, 9.493, 17.268], [3.623, 3.844, 19.821], [5.448, 7.887, 22.934], [8.307, 2.641, 24.946], [9.454, 0.895, 24.511], [5.493, 6.14, 24.893], [3.904, 4.439, 17.825], [0.197, 4.397, 22.921], [5.36, 0.543, 20.862], [10.472, 3.745, 16.742], [5.811, 4.53, 18.802], [0.249, 2.647, 24.878], [4.042, 9.183, 18.104], [6.786, 6.112, 21.184], [4.195, 4.395, 24.515], [5.492, 9.644, 24.883], [1.39, 2.312, 16.778], [10.337, 4.479, 19.809], [2.731, 0.896, 23.116], [4.132, 9.784, 21.687], [4.196, 7.894, 24.515], [5.994, 2.539, 21.161], [3.072, 1.026, 14.258], [1.828, 0.798, 20.167], [2.726, 4.4, 23.118], [0.248, 6.145, 24.879], [3.691, 7.926, 21.134], [0.202, 0.901, 22.92], [4.197, 0.894, 24.513], [3.663, 0.392, 19.378], [1.944, 5.135, 18.482], [7.979, 0.894, 23.126], [5.365, 4.496, 20.793], [3.05, 2.647, 24.929], [3.05, 6.148, 24.934], [4.131, 6.027, 21.176], [7.508, 8.426, 16.56], [0.532, 6.088, 16.027], [9.071, 7.998, 20.471], [5.486, 4.955, 16.297], [9.207, 4.515, 14.472], [0.832, 0.526, 16.194], [5.204, 8.456, 19.675], [6.924, 4.65, 17.338], [0.251, 6.424, 10.789], [5.019, 8.008, 12.857], [4.883, 6.657, 15.757], [4.551, 0.483, 14.842], [5.614, 1.767, 14.735], [8.347, 5.639, 17.62], [8.98, 0.398, 17.681], [9.272, 8.542, 16.324], [5.076, 9.64, 13.775], [1.365, 3.469, 14.696], [7.105, 7.194, 15.439], [7.454, 8.236, 18.308], [1.829, 7.981, 12.304], [2.232, 8.745, 17.015], [6.985, 9.935, 16.013], [7.867, 1.515, 18.349], [4.299, 0.107, 16.532], [2.097, 6.977, 17.794], [0.313, 4.826, 14.821]]}, "structure_after_r2SCAN": {"cell_angstrom": [10.5, 10.5, 30.0], "elements": "O Si Si O O Si Si O O Si O O O O O O Si Si O O O O O Si O O O O O Si O O Si Si Si O O O O O Si O Si O O Si O Si O O O O O O Si Si Si O Si O Si O O O O O Si Si Si O O O O O O O Hf O O Hf Hf O Hf O Hf O O Hf O O O Hf O O Hf O Hf O O Hf O O O O Hf O O O Hf Hf O O O Hf O Hf O Hf O O O Hf O Hf O Hf O O O Hf O O Hf O O Hf O Hf O O O Hf O O O Tc O O O O O O Ga O Ga Ga Tc O O O O O O O O O O O Tc O Ga Tc", "tags": "0111011010010010000011001111000001011000110100110100011000110100110110001221211212112121121222211112112222122112222121112112211212111221221121221111111111111111111111111111", "positions_angstrom": [[3.617, 1.126, 7.188], [0.292, 1.05, 11.323], [8.004, 0.673, 11.663], [8.005, 0.729, 10.041], [2.63, 7.328, 5.361], [6.934, 5.586, 11.366], [3.064, 1.41, 11.26], [6.095, 4.151, 5.598], [4.568, 6.603, 13.826], [1.507, 3.139, 5.984], [9.418, 0.23, 5.815], [2.081, 8.422, 9.78], [2.141, 4.634, 5.745], [0.182, 6.115, 5.807], [6.104, 2.855, 9.95], [10.441, 2.784, 5.651], [6.279, 2.517, 5.788], [1.749, 6.162, 6.137], [7.219, 9.412, 6.666], [8.988, 1.961, 7.738], [3.143, 10.283, 11.506], [9.435, 1.262, 12.188], [2.459, 2.173, 5.087], [8.832, 9.543, 6.767], [6.331, 4.26, 12.091], [4.777, 8.197, 11.055], [7.105, 7.011, 12.311], [0.85, 5.629, 13.205], [9.32, 8.074, 6.371], [2.61, 7.685, 8.457], [4.846, 8.746, 6.128], [6.202, 2.205, 7.387], [6.778, 5.261, 6.588], [8.345, 8.114, 11.956], [9.443, 6.507, 6.743], [10.48, 1.42, 9.772], [6.797, 1.611, 12.159], [1.699, 2.822, 7.579], [9.465, 6.393, 8.374], [7.808, 2.2, 5.336], [0.552, 6.915, 12.272], [5.915, 6.05, 10.221], [3.26, 8.761, 5.904], [8.64, 7.873, 10.379], [5.09, 1.649, 5.072], [9.194, 1.832, 6.113], [2.963, 1.588, 9.658], [1.999, 9.15, 11.214], [9.324, 9.931, 8.266], [8.389, 5.321, 10.682], [3.969, 6.852, 8.77], [2.619, 8.9, 7.382], [6.53, 4.688, 8.088], [0.591, 9.953, 11.322], [5.856, 2.778, 11.541], [3.077, 2.262, 8.215], [6.088, 8.315, 7.034], [6.265, 6.781, 6.544], [9.348, 6.455, 9.965], [1.597, 1.866, 11.827], [3.602, 1.123, 5.557], [4.312, 2.299, 11.817], [8.343, 5.433, 6.244], [1.749, 6.509, 7.744], [7.836, 9.624, 12.199], [9.672, 7.661, 12.776], [5.746, 3.326, 8.465], [9.192, 0.899, 8.944], [5.176, 7.396, 9.719], [5.972, 8.356, 8.667], [3.092, 10.142, 5.054], [4.138, 3.494, 8.315], [6.516, 0.389, 18.652], [0.217, 7.618, 22.68], [0.266, 9.369, 24.635], [0.611, 9.618, 18.939], [1.632, 9.367, 23.16], [6.92, 9.472, 21.042], [8.681, 1.858, 19.552], [6.881, 2.36, 23.179], [1.838, 4.181, 20.263], [5.469, 0.615, 22.69], [7.173, 7.646, 20.209], [5.354, 7.877, 16.66], [9.472, 4.112, 24.271], [1.343, 1.636, 18.377], [8.324, 9.365, 24.701], [10.291, 5.019, 17.872], [3.465, 5.896, 16.57], [7.992, 4.11, 22.892], [7.583, 2.54, 17.072], [6.881, 5.862, 23.178], [3.067, 9.365, 24.695], [8.326, 5.865, 24.7], [1.632, 2.366, 23.158], [2.832, 7.696, 19.105], [0.513, 7.79, 20.237], [1.762, 2.256, 20.993], [0.398, 7.009, 18.199], [6.884, 9.362, 23.174], [1.665, 9.223, 21.07], [3.342, 2.657, 16.554], [5.511, 2.361, 24.651], [5.465, 4.11, 22.692], [1.63, 5.867, 23.16], [2.747, 7.618, 22.876], [1.531, 6.131, 20.966], [7.995, 7.612, 22.887], [9.471, 7.614, 24.27], [0.454, 9.23, 17.028], [3.703, 3.496, 19.553], [5.466, 7.606, 22.692], [8.325, 2.36, 24.704], [9.473, 0.614, 24.269], [5.511, 5.859, 24.651], [3.984, 4.155, 17.585], [0.215, 4.116, 22.679], [5.407, 0.265, 20.636], [10.577, 3.511, 16.47], [5.872, 4.322, 18.572], [0.268, 2.367, 24.636], [4.114, 8.89, 17.926], [6.8, 5.826, 20.956], [4.214, 4.115, 24.273], [5.51, 9.363, 24.642], [1.481, 2.027, 16.509], [10.462, 4.173, 19.574], [2.749, 0.615, 22.874], [4.166, 9.497, 21.433], [4.214, 7.614, 24.273], [6.047, 2.255, 20.9], [3.238, 0.9, 14.133], [1.886, 0.521, 19.937], [2.745, 4.119, 22.877], [0.267, 5.865, 24.637], [3.744, 7.621, 20.94], [0.22, 0.62, 22.679], [4.215, 0.614, 24.271], [3.723, 0.103, 19.141], [2.049, 4.873, 18.263], [7.998, 0.613, 22.884], [5.418, 4.205, 20.562], [3.068, 2.366, 24.687], [3.068, 5.868, 24.692], [4.092, 5.678, 20.906], [7.562, 8.179, 16.365], [0.593, 5.832, 15.842], [9.11, 7.736, 20.198], [5.579, 4.674, 16.054], [9.23, 4.269, 14.296], [0.917, 0.247, 15.916], [5.27, 8.137, 19.453], [7.004, 4.396, 17.132], [0.274, 6.39, 10.744], [5.132, 7.882, 12.795], [4.978, 6.388, 15.571], [4.7, 0.351, 14.755], [5.793, 1.613, 14.71], [8.444, 5.364, 17.402], [9.08, 0.166, 17.458], [9.334, 8.289, 16.124], [5.235, 9.514, 13.697], [1.358, 3.204, 14.401], [7.175, 6.963, 15.215], [7.513, 7.981, 18.104], [1.826, 7.931, 12.294], [2.324, 8.478, 16.799], [7.072, 9.717, 15.859], [7.964, 1.238, 18.187], [4.409, -0.103, 16.405], [2.182, 6.714, 17.592], [0.336, 4.562, 14.658]]}, "run_times": ["melt and quench of 2 cells with the learned potential PET-MAD, 64 runs (172 atoms): 3,094 to 6,171 s each on 4 vCPUs (AMD EPYC, Intel Xeon).", "r²SCAN relaxation, 128 runs (172 atoms): 133 to 1,219 s each on 16 vCPUs (AMD EPYC, Intel Xeon).", "HSE06 single point, 4 runs (172 atoms): 680 to 1,584 s each on 16 vCPUs (AMD EPYC, Intel Xeon)."]}